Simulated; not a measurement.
{"formula": "Mg2Ru5B4", "space_group": "Pbam", "property": "relaxed structure and formation energy", "method": {"name": "r²SCAN", "program": "dft", "known_error": "On alloys and other crystals with few anions or none in our tests, it missed measured formation enthalpies by 0.05 eV per atom and volumes by 1.5% on average. Its competing phases and elements may have used one too. Put on one zero, their energies agreed within 0.13 meV per atom in nine of ten, but about one magnetic run in fifty ended in another state."}, "notes": ["A learned potential took the relaxation's first steps, and DFT finished it. No distortion of lower symmetry was looked for, except any that an order of spins or orbitals brings, so the crystal may be unstable against one.", "The hull is built from a list of measured and predicted phases of these elements, in the same method. Most of those were relaxed by a learned potential and then loosely by DFT, which in a few left the potential's cell as it was.", "In our tests the cohesive energies of 22 transition metals missed by 0.4 eV per atom on average, and a compound carries its elements' errors in proportion.", "The states at the Fermi level are averaged over about 0.1 eV.", "A label such as Ru1 counts that element's sites, in the structure's order.", "The formation energy is relative to hcp Mg, hcp Ru and α-rhombohedral B.", "Our list of phases has no other structure of this formula, so none was compared."], "values": {"formation_energy_eV_per_atom": -0.385, "energy_above_hull_meV_per_atom": 0, "cohesive_energy_eV_per_atom": 5.81, "band_gap_eV": 0.0, "states_at_fermi_level_per_eV_per_atom": 0.41, "unenhanced_sommerfeld_coefficient_mJ_per_K2_per_mol_of_atoms": 0.98, "density_g_per_cm3": 8.06, "volume_Å3_per_atom": 11.19, "magnetic_order": "none", "dimensions_of_bonding": 3, "is_polar": false, "nearest_neighbours_Å": {"B–B": 1.9, "Ru–B": 2.16, "Mg–Ru": 2.59}, "neighbours": {"Mg": "8 Ru (6 at 2.59 to 2.69 and 2 at 3.05 Å), 5 B at 2.60 to 2.87 Å and 2 Mg at 2.95 Å", "Ru1": "4 B at 2.18 Å, 4 Mg at 2.66 Å and 6 Ru (2 at 2.77, 2 at 2.92 and 2 at 2.95 Å)", "Ru2": "4 B (2 at 2.16 and 2 at 2.20 Å), 4 Mg (2 at 2.59 and 2 at 2.69 Å) and 6 Ru at 2.77 to 2.95 Å", "Ru3": "6 B (2 at 2.23, 2 at 2.24 and 2 at 2.27 Å), 7 Ru at 2.77 to 2.95 Å and 2 Mg at 3.05 Å", "B1": "1 B at 1.90 Å, 6 Ru (2 at 2.16, 2 at 2.23 and 2 at 2.24 Å) and 2 Mg at 2.75 and 2.78 Å", "B2": "6 Ru (2 at 2.18, 2 at 2.20 and 2 at 2.27 Å) and 3 Mg (1 at 2.60, 1 at 2.73 and 1 at 2.87 Å)"}, "lowest_mixture_of_other_formulas": [{"formula": "RuB", "space_group": "P-6m2", "share_of_atoms": 0.636, "formation_energy_eV_per_atom": -0.356, "structure_is_by_analogy": true}, {"formula": "Mg3Ru2", "space_group": "P4_132", "share_of_atoms": 0.227, "formation_energy_eV_per_atom": -0.138, "structure_is_from": "the Materials Project"}, {"formula": "MgRuB", "space_group": "Fddd", "share_of_atoms": 0.136, "formation_energy_eV_per_atom": -0.28, "structure_is_from": "Alexandria"}], "energy_above_that_mixture_meV_per_atom": -89}, "measured": ["Measured at an unlisted temperature: a = 8.376 Å, b = 10.000 Å and c = 2.954 Å (Schweitzer and Jung, Zeitschrift für anorganische und allgemeine Chemie, 1985; COD 1511480). The relaxed volume is 0.5% smaller. In the measured cell, the relaxed fractional coordinates put every atom within 0.04 Å of its measured place.", "Measured: volume 11.25 Å³/atom (diffraction)."], "structure": {"cell": {"a": 8.358, "b": 9.993, "c": 2.947}, "sites": [["Mg", "4g", 0.1472, 0.1849, 0], ["Ru", "2b", 0, 0, 0.5], ["Ru", "4h", 0.1056, 0.7376, 0.5], ["Ru", "4h", 0.1554, 0.4521, 0.5], ["B", "4g", 0.0399, 0.5892, 0], ["B", "4g", 0.148, 0.8974, 0]], "relaxed_in": "r²SCAN", "before_relaxation": {"source": "a measured one from the Crystallography Open Database", "space_group": "Pbam", "cell": {"a": 8.376, "b": 10, "c": 2.954}, "sites": [["Mg", "4g", 0.1491, 0.1843, 0], ["Ru", "2b", 0, 0, 0.5], ["Ru", "4h", 0.1033, 0.7379, 0.5], ["Ru", "4h", 0.1564, 0.4522, 0.5], ["B", "4g", 0.044, 0.591, 0], ["B", "4g", 0.147, 0.897, 0]]}}, "notes_on_the_results": {"notes": ["The relaxed crystal is itself among the listed phases, one from the Materials Project, and the Materials Project or the COD lists a sample in its space group.", "No lower state came from starting with parallel or opposed spins."]}, "run_times": {"relaxation_and_ground_state": ["r²SCAN single point, 2 runs (22 atoms): 16 s (144 k-points, light settings) and 24 s (40 k-points, spin-polarised) on 4 vCPUs (AMD EPYC).", "r²SCAN single point, 10 runs: from 9 s (22 atoms, 144 k-points, spin-polarised, light settings) to 29 s (44 atoms, 72 k-points, spin-polarised, light settings) on 16 vCPUs (AMD EPYC), summing to 2.9 min.", "r²SCAN relaxation (22 atoms, 162 k-points, 5 steps): 31 s on 16 vCPUs (Intel Xeon).", "r²SCAN single point with band energies (22 atoms, 180 k-points, bands at 179 k-points): 19 s on 16 vCPUs (AMD EPYC).", "Together these used 62 vCPU-minutes."]}}